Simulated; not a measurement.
{"formula": "CoPtN", "space_group": "R-3m", "property": "band gap", "method": {"name": "HSE06, without phonons or spin–orbit coupling, but for the values that name the coupling", "program": "dft", "known_error": "In our tests HSE06 closed several narrow gaps, of up to 0.3 eV, and an optical one of 0.75 eV. A zero can also be false where the real crystal has a lower symmetry."}, "notes": ["The calculation keeps the crystal's symmetry, so it could miss a gap that needs orbitals or charges to order, or atoms to pair."], "values": {"band_gap_eV": 0.0, "band_gap_with_spin_orbit_eV": 0.0}, "structure": {"cell": {"a": 2.737, "c": 29.816}, "sites": [["Co", "6c", 0, 0, 0.1123], ["Pt", "6c", 0, 0, 0.2929], ["N", "6c", 0, 0, 0.4773]], "relaxed_in": "r²SCAN", "starting_structure": "a calculated one from the Alexandria database"}, "ground_state": {"method": "r²SCAN", "program": "dft", "energy_above_hull_meV_per_atom": 94, "band_gap_eV": 0.0, "band_gap_with_spin_orbit_eV": 0.0, "magnetic_order": "none"}, "notes_on_the_results": {"notes": ["When HSE06 is made self-consistent with spin–orbit coupling, there is still no gap."]}, "run_times": {"this_property": ["HSE06 single point with band energies (6 atoms, 256 k-points, bands at 7 k-points): 50 s on 16 vCPUs (Intel Xeon).", "HSE06 single point (6 atoms, 256 k-points): 12 s on 16 vCPUs (Intel Xeon).", "r²SCAN+SOC single point with band energies (6 atoms, 432 k-points, with a search for the band edges over many further k-points): 10 s on 16 vCPUs (Intel Xeon).", "HSE06+SOC single point with band energies (6 atoms, 256 k-points, bands at 3 k-points): 2.8 min on 16 vCPUs (Intel Xeon).", "Together these used 63 vCPU-minutes."]}}